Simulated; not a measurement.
{"material": "amorphous SiO₂/largely crystalline HfO₂ with an oxide layer of 75% Ac and 25% Eu", "family": "dipole layers between amorphous silica and largely crystalline hafnia", "design": {"dopant": "Eu", "codopant": "Ac", "share": 75}, "added_cations_1e14_per_cm2": {"Ac": 5.44, "Eu": 1.81}, "method": "Learned potentials made this structure. NEP89 quenched the two films, and PET-MAD relaxed them, and then, with every mass set to 25 u, melted the middle of the stack at 5000 K, held it at 3200 K for 4.5 ps, cooled it to 1400 K in 9 ps and then to 100 K, and relaxed it. r²SCAN in VASP at 420 eV (PAW, Γ point, dipole correction) then relaxed it for up to 12 steps, towards 0.12 eV/Å. Atoms tagged 0 stayed where the potentials put them, and those tagged 2 moved as one body. A threshold shift is the vacuum step of a blank, which is the same stack with a layer of HfO₂, less this stack's. The learned potential is poor for open 4f shells, so it melted Y in place of Eu, and only the DFT relaxation tells the two apart. There Eu is trivalent, with its 4f electrons held in the core, so their levels are left out of the gap. Our DFT code has no PAW file of Eu, Gd or Yb with 4f in the core, so VASP calculated these cells. The undoped ones are our DFT code's.", "check_against_measurements": "This method missed its check: for six elements, differences between mean shifts were 0.32 V off, where 0.25 was allowed and predicting no change gives 0.44. That supports a large change's direction, and not its size. The other quantities are unchecked. No measured shift was compared for Ac. No measured shift was compared for Eu.", "limits": "There is no silicon channel, gate metal or fixed charge, and the layer was put at the interface by hand. The potentials have no explicit long-range electrostatics. PET-MAD's energies favour large dipoles more than r²SCAN's do, so it probably exaggerates differences between layers. The slab's free faces can set its gap. The melt's height is fixed by an assumed volume for each oxide, which the added thickness mostly repeats.", "note": "This is one small glass. Its step scatters from glass to glass by 0.6 to 1.2 V, depending on the layer, so only the mean of many is a prediction. A state's shares are of its weight inside VASP's PAW spheres, and another division would give other shares.", "zero_of_the_shifts": "The blank only adds HfO₂ to HfO₂, which should shift nothing, yet its vacuum step lies 0.26 ± 0.05 V from that of the stack with no layer, for an unknown cause. So the zero of these shifts is unsure by about that much, and those from the blank were mostly more negative than the measured ones.", "threshold_shift_of_all_cells_V": {"mean": -0.591, "standard_error": 0.068, "cells": 127, "mean_from_the_stack_with_no_layer": -0.326}, "r2SCAN": {"vacuum_step_hafnia_less_silica_eV": -1.694, "slab_gap_eV": 3.67, "highest_filled_state_shares": {"O": 0.91, "Si": 0.0, "Hf": 0.02, "Ac": 0.06, "Eu": 0.01}, "lowest_empty_state_shares": {"O": 0.14, "Si": 0.0, "Hf": 0.86, "Ac": 0.01, "Eu": 0.0}, "threshold_shift_V": 0.17, "largest_force_left_eV_per_angstrom": 0.118, "dopants": {"Ac": {"effective_coordination_number": 5.59, "oxygen_bond_angstrom": 2.557, "share_of_its_oxygens_on_Si": 0.48, "share_of_its_oxygens_on_Hf": 0.52}, "Eu": {"effective_coordination_number": 4.89, "oxygen_bond_angstrom": 2.314, "share_of_its_oxygens_on_Si": 0.64, "share_of_its_oxygens_on_Hf": 0.36}}, "Si_O_Si_bridges": 41, "oxygens_on_one_Si": 14, "O_O_bonds": 0}, "structure_from_the_learned_potentials": {"cell_angstrom": [10.5, 10.5, 30.0], "elements": "O Si Si O O O Si O O O O Si O Si Si O Si Si O O O Si Si O O O O O O O O O Si O O O Si Si O O O Si O O O O Si O Si O Si O O O O Si O O Si Si O O Si Si O O Si O Si O O O Hf O O Hf O O Hf O O O Hf Hf Hf O O Hf O O Hf O O Hf O O O Hf O O O O O O Hf Hf O O O O O O O O O O O Hf Hf O O O O O O Hf Hf O O Hf O O Hf Hf Hf O O O O Hf O Hf Hf Hf Ac Ac Eu O O O Ac O Ac Eu O O Ac Ac O O O O O O", "tags": "11011110011110101111101110110111100101000000001100000110011111001001000012212211222112212211122211111112211121121222122111212212221122222111122111111111111111111111", "positions_angstrom": [[1.777, 2.911, 9.85], [1.603, 7.922, 9.449], [0.545, 3.571, 8.971], [1.907, 7.193, 12.771], [10.142, 4.185, 10.169], [3.598, 2.981, 11.724], [0.735, 0.91, 13.331], [4.433, 6.752, 5.384], [5.133, 9.379, 5.88], [9.31, 9.072, 10.794], [4.851, 5.52, 9.648], [9.562, 7.458, 10.617], [7.21, 0.468, 14.785], [8.955, 9.348, 7.02], [3.803, 6.907, 16.104], [5.259, 4.156, 5.44], [8.999, 5.299, 14.351], [4.99, 9.746, 12.18], [1.869, 8.896, 10.706], [5.611, 1.735, 10.353], [7.9, 6.441, 13.949], [8.358, 6.497, 8.274], [2.107, 8.75, 12.308], [9.613, 0.963, 13.344], [1.224, 1.979, 12.215], [4.256, 7.725, 7.821], [8.342, 6.708, 9.921], [0.134, 5.678, 14.149], [6.817, 6.023, 8.198], [1.357, 1.243, 14.761], [4.992, 0.819, 12.672], [6.195, 8.828, 12.739], [5.774, 0.27, 9.622], [9.848, 2.943, 7.996], [9.446, 10.3, 8.234], [3.614, 9.079, 12.74], [4.066, 5.213, 5.818], [0.823, 5.981, 12.693], [5.896, 3.523, 7.85], [5.955, 1.586, 5.925], [10.474, 4.151, 5.707], [6.244, 3.152, 6.304], [1.408, 8.662, 8.057], [2.59, 8.597, 5.817], [10.284, 9.016, 6.095], [8.441, 7.936, 7.594], [5.068, 2.258, 11.841], [9.166, 1.26, 10.513], [6.064, 0.06, 6.538], [7.864, 3.404, 6.118], [1.165, 8.214, 6.524], [2.559, 4.74, 5.37], [1.379, 4.453, 7.873], [7.265, 10.178, 9.725], [1.56, 4.657, 12.085], [1.242, 4.994, 6.322], [0.971, 6.608, 6.353], [2.632, 6.695, 9.535], [2.009, 3.163, 11.448], [8.865, 10.399, 9.786], [4.876, 9.759, 10.542], [7.039, 4.221, 10.129], [9.262, 3.897, 6.782], [3.867, 6.323, 8.611], [1.08, 9.785, 13.026], [5.434, 0.229, 8.038], [4.122, 8.143, 6.223], [0.209, 7.154, 9.562], [6.134, 4.733, 8.911], [9.126, 5.378, 7.424], [7.634, 10.082, 6.381], [3.843, 5.244, 7.417], [3.745, 2.109, 18.926], [5.561, 7.598, 22.813], [5.56, 10.321, 22.62], [0.375, 2.311, 19.005], [9.06, 7.597, 22.812], [7.312, 5.112, 24.574], [0.287, 7.479, 19.307], [7.183, 5.871, 20.386], [9.063, 10.321, 22.62], [0.31, 2.671, 24.624], [9.06, 3.819, 24.201], [9.08, 4.701, 20.452], [7.188, 2.022, 19.197], [3.809, 5.112, 24.575], [9.058, 2.347, 22.812], [3.721, 7.485, 19.284], [3.81, 7.92, 24.627], [7.31, 2.67, 24.63], [9.298, 10.105, 20.565], [0.342, 0.974, 20.997], [10.414, 8.177, 17.42], [9.062, 9.068, 24.203], [0.311, 7.92, 24.626], [0.311, 10.362, 24.577], [0.375, 3.66, 20.575], [2.126, 4.747, 20.452], [3.708, 8.88, 20.859], [8.702, 8.557, 19.363], [3.933, 6.129, 20.787], [0.398, 8.881, 20.802], [2.128, 8.73, 18.902], [0.309, 5.112, 24.575], [2.061, 3.818, 24.201], [8.951, 9.617, 17.422], [0.194, 6.172, 21.002], [5.446, 0.762, 18.971], [7.31, 10.361, 24.577], [3.786, 0.915, 20.859], [0.228, 2.906, 17.091], [9.062, 5.072, 22.617], [3.806, 3.558, 20.659], [2.061, 10.32, 22.62], [5.561, 5.072, 22.618], [5.561, 2.347, 22.814], [7.367, 0.536, 20.734], [5.561, 3.818, 24.201], [7.31, 6.483, 23.101], [4.604, 6.637, 17.585], [7.411, 8.62, 16.62], [9.578, 5.796, 18.72], [2.061, 2.346, 22.812], [8.898, 3.117, 19.065], [3.81, 2.671, 24.627], [3.81, 1.232, 23.103], [5.639, 4.442, 20.641], [7.311, 7.92, 24.628], [2.06, 5.072, 22.618], [2.061, 9.068, 24.202], [2.164, 3.512, 18.746], [5.62, 8.437, 19.249], [0.31, 6.482, 23.1], [5.561, 9.068, 24.203], [0.309, 1.232, 23.102], [2.06, 7.598, 22.81], [3.81, 10.362, 24.578], [7.264, 3.34, 20.952], [5.681, 3.373, 18.826], [2.061, 10.11, 20.52], [1.921, 6.187, 18.997], [7.31, 1.232, 23.103], [3.81, 6.483, 23.1], [5.383, 10.001, 20.514], [5.82, 5.806, 12.922], [8.981, 2.14, 15.438], [8.568, 3.207, 11.217], [7.639, 1.007, 17.469], [3.658, 8.579, 16.097], [9.834, 10.255, 15.819], [1.813, 10.201, 16.547], [6.007, 3.355, 12.554], [7.211, 6.715, 17.995], [0.651, 5.117, 16.948], [10.014, 6.739, 11.997], [4.778, 6.374, 14.898], [8.395, 9.342, 13.728], [5.6, 10.383, 16.368], [2.369, 6.162, 16.162], [9.801, 0.463, 18.778], [9.004, 4.975, 15.95], [8.742, 3.96, 13.457], [1.99, 0.923, 18.932], [3.756, 1.333, 17.048]]}, "structure_after_r2SCAN": {"cell_angstrom": [10.5, 10.5, 30.0], "elements": "O Si Si O O O Si O O O O Si O Si Si O Si Si O O O Si Si O O O O O O O O O Si O O O Si Si O O O Si O O O O Si O Si O Si O O O O Si O O Si Si O O Si Si O O Si O Si O O O Hf O O Hf O O Hf O O O Hf Hf Hf O O Hf O O Hf O O Hf O O O Hf O O O O O O Hf Hf O O O O O O O O O O O Hf Hf O O O O O O Hf Hf O O Hf O O Hf Hf Hf O O O O Hf O Hf Hf Hf Ac Ac Eu O O O Ac O Ac Eu O O Ac Ac O O O O O O", "tags": "11011110011110101111101110110111100101000000001100000110011111001001000012212211222112212211122211111112211121121222122111212212221122222111122111111111111111111111", "positions_angstrom": [[1.783, 2.858, 9.783], [1.559, 7.843, 9.403], [0.545, 3.571, 8.971], [1.948, 7.051, 12.783], [10.132, 4.139, 10.179], [3.731, 2.91, 11.568], [0.796, 0.804, 13.242], [4.433, 6.752, 5.384], [5.133, 9.379, 5.88], [9.354, 8.923, 10.733], [4.858, 5.539, 9.645], [9.619, 7.307, 10.563], [7.168, 0.351, 14.445], [8.955, 9.348, 7.02], [3.943, 6.425, 15.833], [5.259, 4.156, 5.44], [8.965, 5.295, 14.188], [4.906, 9.615, 12.1], [1.763, 8.758, 10.701], [5.78, 1.577, 10.353], [8.073, 6.55, 13.692], [8.358, 6.497, 8.274], [2.025, 8.613, 12.294], [9.697, 1.072, 13.221], [1.442, 1.725, 12.067], [4.256, 7.725, 7.821], [8.333, 6.628, 9.927], [0.15, 5.464, 14.071], [6.817, 6.023, 8.198], [1.554, 1.038, 14.612], [4.907, 0.68, 12.603], [6.1, 8.671, 12.602], [5.799, 0.123, 9.602], [9.848, 2.943, 7.996], [9.446, 10.3, 8.234], [3.507, 9.047, 12.704], [4.066, 5.213, 5.818], [0.912, 5.798, 12.649], [5.896, 3.523, 7.85], [5.955, 1.586, 5.925], [10.474, 4.151, 5.707], [6.244, 3.152, 6.304], [1.408, 8.662, 8.057], [2.59, 8.597, 5.817], [10.284, 9.016, 6.095], [8.441, 7.936, 7.594], [5.137, 2.097, 11.8], [9.129, 1.076, 10.535], [6.064, 0.06, 6.538], [7.864, 3.404, 6.118], [1.165, 8.214, 6.524], [2.559, 4.74, 5.37], [1.379, 4.453, 7.873], [7.26, 9.942, 9.676], [1.643, 4.472, 12.053], [1.242, 4.994, 6.322], [0.971, 6.608, 6.353], [2.613, 6.643, 9.518], [2.119, 3.008, 11.372], [8.852, 10.244, 9.769], [4.798, 9.665, 10.458], [6.966, 4.244, 10.182], [9.262, 3.897, 6.782], [3.867, 6.323, 8.611], [0.934, 9.606, 12.983], [5.434, 0.229, 8.038], [4.122, 8.143, 6.223], [0.169, 7.042, 9.394], [6.134, 4.733, 8.911], [9.126, 5.378, 7.424], [7.634, 10.082, 6.381], [3.843, 5.244, 7.417], [3.681, 1.747, 18.5], [5.494, 7.094, 22.364], [5.493, 9.817, 22.17], [0.32, 1.937, 18.572], [8.994, 7.093, 22.362], [7.246, 4.607, 24.125], [0.18, 7.089, 18.908], [7.16, 5.493, 20.108], [8.996, 9.817, 22.171], [0.243, 2.167, 24.175], [8.994, 3.314, 23.752], [9.007, 4.281, 20.036], [7.074, 1.639, 18.856], [3.743, 4.608, 24.125], [8.992, 1.843, 22.362], [3.651, 7.113, 18.824], [3.743, 7.416, 24.177], [7.243, 2.166, 24.18], [9.242, 9.713, 20.119], [0.283, 0.55, 20.59], [10.323, 7.733, 17.011], [8.995, 8.564, 23.754], [0.244, 7.416, 24.177], [0.245, 9.858, 24.128], [0.33, 3.262, 20.137], [2.06, 4.358, 19.997], [3.631, 8.47, 20.406], [8.633, 8.202, 18.931], [3.84, 5.741, 20.347], [0.31, 8.478, 20.388], [2.024, 8.344, 18.5], [0.243, 4.608, 24.125], [1.994, 3.314, 23.752], [8.916, 9.284, 17.012], [0.176, 5.742, 20.588], [5.365, 0.406, 18.601], [7.244, 9.856, 24.127], [3.706, 0.48, 20.473], [0.101, 2.619, 16.73], [8.996, 4.567, 22.168], [3.749, 3.184, 20.221], [1.995, 9.816, 22.17], [5.494, 4.568, 22.169], [5.494, 1.843, 22.365], [7.301, 0.126, 20.356], [5.494, 3.314, 23.752], [7.243, 5.979, 22.652], [4.618, 6.014, 17.351], [7.385, 8.344, 16.178], [9.466, 5.412, 18.4], [1.994, 1.842, 22.362], [8.829, 2.657, 18.732], [3.744, 2.167, 24.178], [3.744, 0.727, 22.653], [5.558, 4.114, 20.144], [7.244, 7.415, 24.179], [1.993, 4.567, 22.169], [1.994, 8.563, 23.753], [2.104, 3.146, 18.315], [5.515, 8.082, 18.778], [0.243, 5.978, 22.651], [5.495, 8.564, 23.754], [0.242, 0.728, 22.652], [1.994, 7.094, 22.361], [3.744, 9.858, 24.128], [7.112, 2.936, 20.529], [5.629, 3.004, 18.382], [1.985, 9.699, 20.082], [1.821, 5.81, 18.545], [7.243, 0.728, 22.654], [3.743, 5.979, 22.651], [5.3, 9.586, 20.077], [6.02, 5.6, 12.609], [8.716, 2.013, 15.208], [8.507, 3.04, 11.205], [7.606, 0.586, 17.183], [3.739, 8.077, 16.031], [9.813, 9.996, 15.465], [1.783, 9.82, 16.211], [6.144, 3.103, 12.525], [7.211, 6.349, 17.483], [0.716, 4.814, 16.554], [10.166, 6.586, 11.888], [5.046, 6.038, 14.7], [8.43, 9.211, 13.434], [5.556, 10.057, 15.984], [2.53, 5.66, 15.692], [9.859, 0.038, 18.362], [8.818, 4.926, 15.761], [8.583, 4.003, 13.289], [1.95, 0.562, 18.541], [3.718, 1.009, 16.682]]}, "run_times": ["melt and quench of 2 cells with the learned potential PET-MAD, 64 runs (164 atoms): 3,180 to 7,196 s each on 4 vCPUs (AMD EPYC).", "r²SCAN relaxation in VASP, 128 runs (164 atoms): 1,221 to 12,076 s each on 16 vCPUs (AMD EPYC, Intel Xeon).", "HSE06 single point in VASP, 4 runs (164 atoms): 1,514 to 2,201 s each on 16 vCPUs (AMD EPYC)."]}